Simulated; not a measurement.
{"formula": "LiCaP3O9", "space_group": "P-1", "property": "electric field gradients and quadrupole couplings", "method": {"name": "r²SCAN", "program": "dft", "known_error": "In our tests on 74 crystals, 83 quadrupole couplings of various elements lay typically 10% from the measured ones, and within 25% four times in five, though small ones can be far off."}, "notes": ["The gradients are for atoms at rest. Vzz is the tensor's principal value of largest size. A coupling is the size of eQVzz/h, for the isotope's tabulated quadrupole moment Q (Stone, IAEA, INDC(NDS)-0833, 2021). A site's number counts its element's sites in the structure's order.", "The remaining notes are on the crystal's structure and ground state.", "The gap in r²SCAN is typically 20 to 30% too narrow, by our tests."], "caution": "Some of these results are doubtful; see the notes after them.", "structure": {"cell": {"a": 6.671, "b": 6.943, "c": 7.354, "alpha": 83.59, "beta": 81.11, "gamma": 81.9}, "sites": [["Li", "2i", 0.0332, 0.1662, 0.1743], ["Ca", "2i", 0.4831, 0.776, 0.8577], ["P", "2i", 0.0998, 0.6139, 0.212], ["P", "2i", 0.2821, 0.8443, 0.4482], ["P", "2i", 0.3495, 0.2924, 0.7705], ["O", "2i", 0.1382, 0.7602, 0.0498], ["O", "2i", 0.1376, 0.3628, 0.7031], ["O", "2i", 0.1652, 0.4028, 0.1917], ["O", "2i", 0.1829, 0.6691, 0.39], ["O", "2i", 0.2248, 0.8535, 0.6513], ["O", "2i", 0.2527, 0.022, 0.3174], ["O", "2i", 0.344, 0.1149, 0.9065], ["O", "2i", 0.4382, 0.4532, 0.8353], ["O", "2i", 0.4769, 0.2378, 0.5752]], "relaxed_in": "r²SCAN", "starting_structure": "a measured one from the Crystallography Open Database"}, "values": {"sites": {"Li": {"Vzz_1e21_V_per_m2": 0.083, "asymmetry": 0.97, "isotope": "7Li", "quadrupole_coupling_size_MHz": 0.08, "highest_NQR_line_MHz": 0.046}, "Ca": {"Vzz_1e21_V_per_m2": 3.24, "asymmetry": 0.37, "isotope": "43Ca", "quadrupole_coupling_size_MHz": 3.2, "highest_NQR_line_MHz": 0.676}, "P1": {"Vzz_1e21_V_per_m2": -8.04, "asymmetry": 0.56}, "P2": {"Vzz_1e21_V_per_m2": -8.0, "asymmetry": 0.6}, "P3": {"Vzz_1e21_V_per_m2": -6.14, "asymmetry": 0.46}, "O1": {"Vzz_1e21_V_per_m2": 8.16, "asymmetry": 0.33, "isotope": "17O", "quadrupole_coupling_size_MHz": 5.05, "highest_NQR_line_MHz": 1.48}, "O2": {"Vzz_1e21_V_per_m2": 13.8, "asymmetry": 0.34, "isotope": "17O", "quadrupole_coupling_size_MHz": 8.57, "highest_NQR_line_MHz": 2.52}, "O3": {"Vzz_1e21_V_per_m2": 8.54, "asymmetry": 0.28, "isotope": "17O", "quadrupole_coupling_size_MHz": 5.29, "highest_NQR_line_MHz": 1.56}, "O4": {"Vzz_1e21_V_per_m2": 14.2, "asymmetry": 0.25, "isotope": "17O", "quadrupole_coupling_size_MHz": 8.78, "highest_NQR_line_MHz": 2.6}, "O5": {"Vzz_1e21_V_per_m2": 8.26, "asymmetry": 0.24, "isotope": "17O", "quadrupole_coupling_size_MHz": 5.11, "highest_NQR_line_MHz": 1.52}, "O6": {"Vzz_1e21_V_per_m2": 8.05, "asymmetry": 0.25, "isotope": "17O", "quadrupole_coupling_size_MHz": 4.98, "highest_NQR_line_MHz": 1.48}, "O7": {"Vzz_1e21_V_per_m2": 7.74, "asymmetry": 0.17, "isotope": "17O", "quadrupole_coupling_size_MHz": 4.79, "highest_NQR_line_MHz": 1.43}, "O8": {"Vzz_1e21_V_per_m2": 7.84, "asymmetry": 0.2, "isotope": "17O", "quadrupole_coupling_size_MHz": 4.85, "highest_NQR_line_MHz": 1.44}, "O9": {"Vzz_1e21_V_per_m2": 12.0, "asymmetry": 0.68, "isotope": "17O", "quadrupole_coupling_size_MHz": 7.46, "highest_NQR_line_MHz": 2.08}}}, "ground_state": {"method": "r²SCAN", "program": "dft", "energy_above_hull_meV_per_atom": 0, "magnetic_order": "none"}, "notes_on_the_results": {"notes": ["Where the asymmetry is near 1, Vzz's sign and axis say little."]}, "run_times": {"this_property": ["r²SCAN single point with electric field gradients (28 atoms, 140 k-points): 14 s on 16 vCPUs (AMD EPYC)."]}}